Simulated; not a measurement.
{"formula": "BaCu2Se2", "space_group": "Pnma", "property": "refractive index and optical absorption", "method": {"name": "r²SCAN by independent particles, moved to HSE06's gap, without excitons, local fields, phonons or spin–orbit coupling", "program": "dft", "known_error": "In our tests on 54 crystals with direct gaps over 1.2 eV, it missed the refractive index measured below the gap by 3% on average, while Abbe numbers were about a quarter too high, and absorption near the edge was often only half the measured."}, "notes": ["The onsets share the error of HSE06's gap. In our tests on 80 compounds of Cu or Ag, HSE06 missed the measured gap by 0.35 eV on average, and was usually too narrow.", "The remaining notes are on the crystal's structure and ground state.", "r²SCAN puts Cu's and Ag's filled d levels too high, so such a compound's gap is typically 0.6 to 1.1 eV too narrow, and can close."], "caution": "Some of these results are doubtful; see the notes after them.", "structure": {"cell": {"a": 9.576, "b": 4.198, "c": 10.783}, "sites": [["Ba", "4c", 0.2414, 0.25, 0.1772], ["Cu", "4c", 0.0555, 0.25, 0.8885], ["Cu", "4c", 0.0783, 0.25, 0.4572], ["Se", "4c", 0.341, 0.25, 0.4608], ["Se", "4c", 0.4788, 0.25, 0.8309]], "relaxed_in": "r²SCAN", "starting_structure": "a measured one from the Crystallography Open Database"}, "values": {"refractive_index_at_long_wavelengths": 2.83, "electronic_permittivity": 8.01, "refractive_index_at_589_nm": 3.24, "refractive_index_at_589_nm_by_polarisation": {"along a": 3.2, "along b": 3.1, "along c": 3.43}, "birefringence_at_long_wavelengths": 0.189, "birefringence_at_589_nm": 0.33, "abbe_number": null, "onset_of_direct_absorption_at_1_per_μm_eV": 1.76, "onset_above_band_gap_eV": 0.07, "onset_of_direct_absorption_at_10_per_μm_eV": 2.62, "direct_absorption_at_589_nm_per_μm": 5.1, "efficiency_of_an_ideal_solar_cell_0.5_μm_thick_by_direct_absorption_percent": 26.1}, "measured": ["The measured optical gap is about 1.8 eV, at room temperature, by optical transmission and diffuse reflectance, on a polycrystal, taken here to be of the form with space group Pnma (McGuire et al., Journal of Solid State Chemistry, 2011).", "A measured optical gap includes the effect of vibrations, which usually narrow it, by as much as 1 eV in the widest gaps. The exciton's binding lowers it too, and only some calculations include that. It can lie above a calculated one where the gap is indirect or forbidden, or where it is read from a Tauc plot, which depends on the kind of transition that is assumed."], "ground_state": {"method": "r²SCAN", "program": "dft", "energy_above_hull_meV_per_atom": 1, "magnetic_order": "none"}, "notes_on_the_results": {"notes": ["Every transition is moved up by 0.69 eV, which makes the least direct gap 1.69 eV, as in HSE06. That is also its band gap.", "The transition across r²SCAN's least direct gap, at Γ, is allowed: its Kane energy 2|p|²/m is 1.37 eV, as a mean over polarisations (0.00 along a, 4.1 along b and 0.00 along c).", "Some polarisation reaches 1 per μm at 1.70 eV, and at 1.96 eV all of them do, a spread of 0.26 eV. By axis, it is first reached at 1.96 eV along a, 1.70 eV along b and 1.92 eV along c.", "Up to 9 eV, the mean ε₂, smoothed, has peaks of 9.6 at 3.8 eV and 8.8 at 7.2 eV.", "Light of 589 nm lies above the direct gap, so the index there is the real part of a complex one, which we haven't tested and which can change fast with the wavelength. The mean index rises by 0.1033 from 656 to 486 nm, for an Abbe number of 21.7, which doesn't count, since the crystal absorbs at or near those wavelengths.", "Sunlight (AM1.5G) offers 22.8 mA/cm² above the band gap of 1.69 eV, of which a film 500 nm thick on a mirror, with no reflection at its front, absorbs 20.5. With only the radiative loss of a perfect absorber with that gap, a film's efficiency would be 26.1%.", "The remaining notes are on the crystal's structure and ground state.", "An estimate puts this formula's other structure higher. It rests on a stored DFT result in the DFT code's r²SCAN+D3, shifted by a fit to the scale of the DFT code's r²SCAN. Only the shift depends on a structure that a learned potential relaxed."]}, "run_times": {"this_property": ["HSE06 single point (20 atoms, 63 k-points): 37 s on 32 vCPUs (AMD EPYC).", "r²SCAN single point with independent-particle optics, 2 runs (20 atoms, 84 k-points): 48 s (1 k-point for the optics, 49 empty bands) and 15 min (102 empty bands) on 4 vCPUs (AMD EPYC).", "Together these used 84 vCPU-minutes."]}}